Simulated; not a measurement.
{"material": "InP/ZnS₀.₃₁₂₅Te₀.₆₈₇₅ on InP(110)", "family": "junctions between semiconductors of different families", "design": {"substrate": "InP", "face": "110", "first": "InP", "second": "ZnS0.3125Te0.6875"}, "junction": "InP/ZnS₀.₃₁₂₅Te₀.₆₈₇₅ on InP(110)", "substrate": "InP", "face": "110", "method": "VASP. Each layer is strained to the substrate's lattice and relaxed in r²SCAN+rVV10. Its band edges are HSE06's, plus the shift that spin–orbit coupling gives the valence edge in r²SCAN. A superlattice of the two, relaxed in r²SCAN, lines them up. An alloy's conduction edge is the centre of its lowest unfolded valley. Its valence edge comes from the centre of its cell's three top levels, split again by the standard three-band formula, with its parents' calculated splitting under this strain and the cell's own strength of spin–orbit coupling.", "check_against_measurements": {"summary": "Against 14 measured junctions between families, the barrier for holes missed by 0.38 eV on average and by up to 0.75. Ten have germanium or its tin alloy as one side, six of them from one laboratory, and all ten steps came out too large in size. Only two join a III–V to a II–VI, and both came out about 0.2 eV too small. The other two, with silicon and copper chloride, came out 0.6 eV too small, and silicon-rich layers were left out of these rules after that was seen. Ten were measured on (001), where the offset depends on the interface's make-up, and all were calculated on (110). Barriers for electrons missed by 0.34 on average, their changes were no better than predicting none, and the gaps weren't scored.", "properties": {"barrier for holes": {"bar": "missed, with values 0.38 eV off on average against a bar of 0.34, though its error in a change is 0.17 where predicting no change has 0.49", "least_change_taken_as_resolved": "0.65 eV"}}, "failed": {"barrier for electrons": "an error in a change of 0.34 eV, against a bar of 0.17 and 0.33 for predicting no change"}}, "limits": "The atoms are at rest and the interfaces abrupt. Each layer is taken as coherent and uniform, whether or not it could be grown so. This method's gaps are mostly too small, by up to about 0.3 eV in cubic III–V compounds, 0.5 in cubic II–VI ones and 0.9 in ZnO, so it can close a narrow gap that is really open. Real interfaces between families mix and dope each other, which is left out. Against the centre of the top levels in cells of 256 atoms, in r²SCAN without spin–orbit coupling, an alloy's valence edge was mostly within 0.04 eV, but up to 0.12 too low in alloys of very unlike anions, whose highest, partly localised level lay up to 0.18 above it. The small cell also mixes the valleys, so the conduction edge can lie 0.3 eV above the cell's lowest level, and is then uncertain by about 0.1.", "definition": "A barrier is the step in energy that a carrier meets in passing from the first layer into the second, as the mean of the superlattice's two interfaces. For electrons it is the second layer's conduction edge less the first's, and for holes the first layer's valence edge less the second's.", "barriers_eV": {"HSE06": {"electrons": 0.532, "holes": 0.003}, "HSE06 with spin–orbit coupling": {"electrons": 0.532, "holes": -0.192}}, "alignment_as_calculated": "of type II, with electrons in the first layer and holes in the second, whose edges lie 1.19 eV apart, though its smaller barrier is near enough to zero for the method's error to change the type", "first_layer": {"material": "InP", "cell": "four atoms", "unstrained_a_by_Vegards_law_A": 5.885, "mean_strain_in_plane_percent": 0.0, "strain_along_growth_axis_percent": -0.0, "mean_tensile_stress_in_plane_GPa": -0.0, "mean_bond_lengths_A": {"In–P": 2.548}, "band_gap_eV": {"HSE06": 1.411, "HSE06 with spin–orbit coupling": 1.384}, "HSE06_valleys_above_conduction_edge_eV": {"Γ": [0.0], "L": [0.81, 0.81, 0.81, 0.81], "X": [0.97, 0.97, 0.97], "Δ": [1.04, 1.04, 1.04]}, "r2SCAN_splitting_of_top_two_valence_bands_eV": 0.0, "structure_before_relaxing": {"cell_A": [[4.161, 0.0, 0.0], [0.0, 5.885, 0.0], [0.0, 0.0, 4.161]], "symbols": ["In", "P", "In", "P"], "positions_A": [[0.0, 0.0, 1.04], [0.0, 1.471, 3.121], [2.081, 2.942, 3.121], [2.081, 4.414, 1.04]]}, "structure_after_relaxing": {"cell_A": [[4.161, 0.0, 0.0], [0.0, 5.885, 0.0], [0.0, 0.0, 4.161]], "symbols": ["In", "P", "In", "P"], "positions_A": [[0.0, 0.0, 1.04], [0.0, 1.471, 3.121], [2.081, 2.942, 3.121], [2.081, 4.414, 1.04]]}}, "second_layer": {"material": "ZnS0.3125Te0.6875", "cell": "one special quasirandom structure of 32 atoms", "unstrained_a_by_Vegards_law_A": 5.863, "mean_strain_in_plane_percent": 0.38, "strain_along_growth_axis_percent": -0.12, "mean_tensile_stress_in_plane_GPa": 0.5, "mean_bond_lengths_A": {"Zn–S": 2.394, "Zn–Te": 2.62}, "band_gap_eV": {"HSE06": 1.946, "HSE06 with spin–orbit coupling": 1.724}, "HSE06_valleys_above_conduction_edge_eV": {"Γ": [0.0], "L": [0.87, 0.87, 0.89, 0.93], "X": [1.15, 1.15, 1.13], "Δ": [1.18, 1.18, 1.15]}, "splitting_of_top_two_valence_bands_from_its_parents_under_this_strain_eV": 0.027, "small_cells_own_highest_level_above_the_valence_edge_eV": 0.05, "structure_before_relaxing": {"cell_A": [[8.323, 0.0, 0.0], [0.0, 11.77, 0.0], [0.0, 0.0, 8.273]], "symbols": ["Zn", "S", "Zn", "S", "Zn", "Te", "Zn", "Te", "Zn", "Te", "Zn", "Te", "Zn", "Te", "Zn", "Te", "Zn", "Te", "Zn", "S", "Zn", "Te", "Zn", "S", "Zn", "S", "Zn", "Te", "Zn", "Te", "Zn", "Te"], "positions_A": [[0.0, 0.0, 1.034], [0.0, 1.471, 3.102], [2.081, 2.942, 3.102], [2.081, 4.414, 1.034], [0.0, 0.0, 5.171], [0.0, 1.471, 7.239], [2.081, 2.942, 7.239], [2.081, 4.414, 5.171], [0.0, 5.885, 1.034], [0.0, 7.356, 3.102], [2.081, 8.828, 3.102], [2.081, 10.299, 1.034], [0.0, 5.885, 5.171], [0.0, 7.356, 7.239], [2.081, 8.828, 7.239], [2.081, 10.299, 5.171], [4.161, 0.0, 1.034], [4.161, 1.471, 3.102], [6.242, 2.942, 3.102], [6.242, 4.414, 1.034], [4.161, 0.0, 5.171], [4.161, 1.471, 7.239], [6.242, 2.942, 7.239], [6.242, 4.414, 5.171], [4.161, 5.885, 1.034], [4.161, 7.356, 3.102], [6.242, 8.828, 3.102], [6.242, 10.299, 1.034], [4.161, 5.885, 5.171], [4.161, 7.356, 7.239], [6.242, 8.828, 7.239], [6.242, 10.299, 5.171]]}, "structure_after_relaxing": {"cell_A": [[8.323, 0.0, 0.0], [0.0, 11.77, 0.0], [0.0, 0.0, 8.281]], "symbols": ["Zn", "S", "Zn", "S", "Zn", "Te", "Zn", "Te", "Zn", "Te", "Zn", "Te", "Zn", "Te", "Zn", "Te", "Zn", "Te", "Zn", "S", "Zn", "Te", "Zn", "S", "Zn", "S", "Zn", "Te", "Zn", "Te", "Zn", "Te"], "positions_A": [[-0.021, 0.165, 1.225], [-0.031, 1.633, 3.077], [1.935, 2.966, 2.964], [2.082, 4.431, 1.11], [-0.005, 0.196, 4.98], [-0.021, 1.597, 7.268], [2.089, 3.132, 7.439], [2.082, 4.414, 5.143], [-0.011, 5.614, 1.062], [-0.011, 7.249, 3.079], [2.276, 8.596, 3.091], [2.068, 10.293, 1.08], [-0.177, 5.723, 5.152], [-0.023, 7.208, 7.271], [2.055, 8.783, 7.226], [2.063, 10.299, 5.103], [4.179, 0.034, 1.033], [4.181, 1.609, 3.081], [6.37, 3.079, 3.084], [6.243, 4.415, 1.088], [4.152, 0.072, 5.176], [4.188, 1.618, 7.27], [6.24, 3.237, 7.261], [6.225, 4.398, 5.121], [4.187, 5.721, 1.181], [4.201, 7.192, 3.078], [6.077, 8.632, 3.084], [6.261, 10.3, 1.096], [4.313, 5.825, 5.02], [4.184, 7.233, 7.267], [6.269, 8.814, 7.266], [6.251, 10.304, 5.122]]}}, "superlattice_before_relaxing": {"cell_A": [[8.323, 0.0, 0.0], [0.0, 11.77, 0.0], [0.0, 0.0, 33.208]], "symbols": ["In", "P", "In", "P", "In", "P", "In", "P", "In", "P", "In", "P", "In", "P", "In", "P", "In", "P", "In", "P", "In", "P", "In", "P", "In", "P", "In", "P", "In", "P", "In", "P", "In", "P", "In", "P", "In", "P", "In", "P", "In", "P", "In", "P", "In", "P", "In", "P", "In", "P", "In", "P", "In", "P", "In", "P", "In", "P", "In", "P", "In", "P", "In", "P", "Zn", "S", "Zn", "S", "Zn", "Te", "Zn", "Te", "Zn", "Te", "Zn", "Te", "Zn", "Te", "Zn", "Te", "Zn", "Te", "Zn", "S", "Zn", "Te", "Zn", "S", "Zn", "S", "Zn", "Te", "Zn", "Te", "Zn", "Te", "Zn", "S", "Zn", "S", "Zn", "Te", "Zn", "Te", "Zn", "Te", "Zn", "Te", "Zn", "Te", "Zn", "Te", "Zn", "Te", "Zn", "S", "Zn", "Te", "Zn", "S", "Zn", "S", "Zn", "Te", "Zn", "Te", "Zn", "Te"], "positions_A": [[0.0, 0.0, 1.04], [0.0, 1.471, 3.121], [2.081, 2.942, 3.121], [2.081, 4.414, 1.04], [0.0, 0.0, 5.202], [0.0, 1.471, 7.282], [2.081, 2.942, 7.282], [2.081, 4.414, 5.202], [0.0, 0.0, 9.363], [0.0, 1.471, 11.444], [2.081, 2.942, 11.444], [2.081, 4.414, 9.363], [0.0, 0.0, 13.524], [0.0, 1.471, 15.605], [2.081, 2.942, 15.605], [2.081, 4.414, 13.524], [0.0, 5.885, 1.04], [0.0, 7.356, 3.121], [2.081, 8.828, 3.121], [2.081, 10.299, 1.04], [0.0, 5.885, 5.202], [0.0, 7.356, 7.282], [2.081, 8.828, 7.282], [2.081, 10.299, 5.202], [0.0, 5.885, 9.363], [0.0, 7.356, 11.444], [2.081, 8.828, 11.444], [2.081, 10.299, 9.363], [0.0, 5.885, 13.524], [0.0, 7.356, 15.605], [2.081, 8.828, 15.605], [2.081, 10.299, 13.524], [4.161, 0.0, 1.04], [4.161, 1.471, 3.121], [6.242, 2.942, 3.121], [6.242, 4.414, 1.04], [4.161, 0.0, 5.202], [4.161, 1.471, 7.282], [6.242, 2.942, 7.282], [6.242, 4.414, 5.202], [4.161, 0.0, 9.363], [4.161, 1.471, 11.444], [6.242, 2.942, 11.444], [6.242, 4.414, 9.363], [4.161, 0.0, 13.524], [4.161, 1.471, 15.605], [6.242, 2.942, 15.605], [6.242, 4.414, 13.524], [4.161, 5.885, 1.04], [4.161, 7.356, 3.121], [6.242, 8.828, 3.121], [6.242, 10.299, 1.04], [4.161, 5.885, 5.202], [4.161, 7.356, 7.282], [6.242, 8.828, 7.282], [6.242, 10.299, 5.202], [4.161, 5.885, 9.363], [4.161, 7.356, 11.444], [6.242, 8.828, 11.444], [6.242, 10.299, 9.363], [4.161, 5.885, 13.524], [4.161, 7.356, 15.605], [6.242, 8.828, 15.605], [6.242, 10.299, 13.524], [8.302, 0.165, 17.87], [8.292, 1.633, 19.722], [1.935, 2.966, 19.609], [2.082, 4.431, 17.755], [8.317, 0.196, 21.626], [8.301, 1.597, 23.913], [2.089, 3.132, 24.085], [2.082, 4.414, 21.789], [8.312, 5.614, 17.707], [8.312, 7.249, 19.724], [2.276, 8.596, 19.736], [2.068, 10.293, 17.725], [8.145, 5.723, 21.797], [8.3, 7.208, 23.916], [2.055, 8.783, 23.872], [2.063, 10.299, 21.748], [4.179, 0.034, 17.678], [4.181, 1.609, 19.726], [6.37, 3.079, 19.729], [6.243, 4.415, 17.733], [4.152, 0.072, 21.822], [4.188, 1.618, 23.916], [6.24, 3.237, 23.907], [6.225, 4.398, 21.766], [4.187, 5.721, 17.826], [4.201, 7.192, 19.723], [6.077, 8.632, 19.73], [6.261, 10.3, 17.741], [4.313, 5.825, 21.666], [4.184, 7.233, 23.912], [6.269, 8.814, 23.911], [6.251, 10.304, 21.767], [8.302, 0.165, 26.152], [8.292, 1.633, 28.004], [1.935, 2.966, 27.891], [2.082, 4.431, 26.037], [8.317, 0.196, 29.907], [8.301, 1.597, 32.194], [2.089, 3.132, 32.366], [2.082, 4.414, 30.07], [8.312, 5.614, 25.989], [8.312, 7.249, 28.005], [2.276, 8.596, 28.018], [2.068, 10.293, 26.006], [8.145, 5.723, 30.078], [8.3, 7.208, 32.198], [2.055, 8.783, 32.153], [2.063, 10.299, 30.029], [4.179, 0.034, 25.96], [4.181, 1.609, 28.007], [6.37, 3.079, 28.011], [6.243, 4.415, 26.015], [4.152, 0.072, 30.103], [4.188, 1.618, 32.197], [6.24, 3.237, 32.188], [6.225, 4.398, 30.047], [4.187, 5.721, 26.108], [4.201, 7.192, 28.005], [6.077, 8.632, 28.011], [6.261, 10.3, 26.023], [4.313, 5.825, 29.947], [4.184, 7.233, 32.193], [6.269, 8.814, 32.193], [6.251, 10.304, 30.048]]}, "superlattice_after_relaxing": {"cell_A": [[8.323, 0.0, 0.0], [0.0, 11.77, 0.0], [0.0, 0.0, 33.208]], "symbols": ["In", "P", "In", "P", "In", "P", "In", "P", "In", "P", "In", "P", "In", "P", "In", "P", "In", "P", "In", "P", "In", "P", "In", "P", "In", "P", "In", "P", "In", "P", "In", "P", "In", "P", "In", "P", "In", "P", "In", "P", "In", "P", "In", "P", "In", "P", "In", "P", "In", "P", "In", "P", "In", "P", "In", "P", "In", "P", "In", "P", "In", "P", "In", "P", "Zn", "S", "Zn", "S", "Zn", "Te", "Zn", "Te", "Zn", "Te", "Zn", "Te", "Zn", "Te", "Zn", "Te", "Zn", "Te", "Zn", "S", "Zn", "Te", "Zn", "S", "Zn", "S", "Zn", "Te", "Zn", "Te", "Zn", "Te", "Zn", "S", "Zn", "S", "Zn", "Te", "Zn", "Te", "Zn", "Te", "Zn", "Te", "Zn", "Te", "Zn", "Te", "Zn", "Te", "Zn", "S", "Zn", "Te", "Zn", "S", "Zn", "S", "Zn", "Te", "Zn", "Te", "Zn", "Te"], "positions_A": [[-0.01, -0.091, 1.15], [-0.003, 1.442, 3.172], [2.078, 2.912, 3.146], [2.072, 4.363, 1.063], [-0.006, -0.033, 5.261], [-0.004, 1.439, 7.343], [2.077, 2.909, 7.326], [2.076, 4.373, 5.242], [-0.003, -0.036, 9.428], [-0.001, 1.401, 11.541], [2.081, 2.872, 11.485], [2.079, 4.366, 9.419], [0.0, -0.026, 13.678], [0.007, 1.479, 15.77], [2.081, 2.932, 15.613], [2.081, 4.382, 13.535], [-0.015, 5.777, 1.239], [-0.004, 7.338, 3.221], [2.074, 8.806, 3.134], [2.074, 10.238, 1.025], [-0.007, 5.837, 5.272], [-0.004, 7.31, 7.339], [2.077, 8.78, 7.309], [2.076, 10.262, 5.234], [-0.003, 5.837, 9.413], [-0.001, 7.338, 11.463], [2.081, 8.809, 11.467], [2.079, 10.264, 9.384], [0.001, 5.839, 13.51], [0.007, 7.169, 15.651], [2.076, 8.633, 15.534], [2.081, 10.253, 13.574], [4.156, -0.099, 1.206], [4.153, 1.443, 3.207], [6.233, 2.904, 3.08], [6.238, 4.353, 0.969], [4.158, -0.038, 5.276], [4.159, 1.444, 7.338], [6.239, 2.914, 7.304], [6.237, 4.364, 5.198], [4.16, -0.041, 9.402], [4.162, 1.405, 11.491], [6.241, 2.876, 11.492], [6.24, 4.363, 9.412], [4.164, -0.03, 13.6], [4.162, 1.493, 15.643], [6.248, 2.927, 15.648], [6.245, 4.378, 13.558], [4.162, 5.786, 1.171], [4.154, 7.332, 3.182], [6.237, 8.796, 3.157], [6.234, 10.247, 1.073], [4.159, 5.842, 5.256], [4.159, 7.307, 7.342], [6.239, 8.78, 7.317], [6.238, 10.261, 5.246], [4.16, 5.842, 9.435], [4.161, 7.33, 11.51], [6.241, 8.808, 11.463], [6.24, 10.265, 9.385], [4.163, 5.84, 13.586], [4.163, 7.187, 15.748], [6.255, 8.617, 15.512], [6.245, 10.252, 13.566], [8.314, 0.269, 17.766], [8.295, 1.669, 19.691], [1.937, 3.011, 19.568], [2.081, 4.467, 17.692], [8.327, 0.227, 21.584], [8.313, 1.634, 23.859], [2.101, 3.168, 24.022], [2.091, 4.463, 21.736], [8.328, 5.736, 17.502], [8.316, 7.276, 19.632], [2.279, 8.621, 19.746], [2.078, 10.359, 17.764], [8.158, 5.782, 21.735], [8.302, 7.258, 23.867], [2.063, 8.819, 23.86], [2.072, 10.336, 21.736], [4.172, 0.139, 17.504], [4.19, 1.644, 19.641], [6.379, 3.129, 19.742], [6.262, 4.468, 17.752], [4.157, 0.118, 21.751], [4.198, 1.651, 23.861], [6.253, 3.267, 23.862], [6.236, 4.452, 21.744], [4.188, 5.835, 17.681], [4.209, 7.233, 19.666], [6.086, 8.672, 19.699], [6.255, 10.366, 17.715], [4.321, 5.869, 21.601], [4.191, 7.276, 23.854], [6.268, 8.864, 23.881], [6.257, 10.345, 21.729], [8.304, 0.198, 26.084], [8.294, 1.683, 27.923], [1.934, 3.024, 27.838], [2.086, 4.475, 25.975], [8.31, 0.194, 29.772], [8.29, 1.576, 32.033], [2.067, 3.114, 32.316], [2.079, 4.448, 30.044], [8.315, 5.662, 25.937], [8.314, 7.27, 27.982], [2.273, 8.629, 28.006], [2.073, 10.331, 25.992], [8.15, 5.781, 30.094], [8.286, 7.397, 32.156], [2.063, 8.973, 32.281], [2.052, 10.325, 30.014], [4.183, 0.078, 25.92], [4.18, 1.662, 27.971], [6.373, 3.132, 27.952], [6.246, 4.46, 25.957], [4.144, 0.079, 30.033], [4.183, 1.592, 32.154], [6.243, 3.248, 32.099], [6.23, 4.443, 29.989], [4.188, 5.767, 26.039], [4.198, 7.225, 27.944], [6.081, 8.657, 28.001], [6.26, 10.334, 26.005], [4.31, 5.862, 29.884], [4.179, 7.406, 32.045], [6.237, 9.019, 32.325], [6.248, 10.332, 30.031]]}, "run_times": ["r²SCAN+rVV10 relaxation of a strained layer in VASP, 2 runs (4 to 32 atoms): 53 to 4,458 s each on 16 vCPUs (AMD EPYC, Intel Xeon).", "r²SCAN and HSE06 levels of a strained layer in VASP, 2 runs (4 to 32 atoms): 90 to 1,624 s each on 16 vCPUs (AMD EPYC, Intel Xeon).", "r²SCAN levels of a strained layer, without and with spin–orbit coupling, in VASP, 2 runs (4 to 32 atoms): 52 to 1,018 s each on 16 vCPUs (Intel Xeon).", "r²SCAN relaxation of the superlattice in VASP (128 atoms): 4,236 s on 60 vCPUs (AMD EPYC)."]}